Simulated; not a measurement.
{"material": "amorphous SiO₂/largely crystalline HfO₂ with an oxide layer of 50% La and 50% Pm", "family": "dipole layers between amorphous silica and largely crystalline hafnia", "design": {"dopant": "La", "codopant": "Pm", "share": 50}, "added_cations_1e14_per_cm2": {"La": 3.63, "Pm": 3.63}, "method": "Learned potentials made this structure. NEP89 quenched the two films, and PET-MAD relaxed them, and then, with every mass set to 25 u, melted the middle of the stack at 5000 K, held it at 3200 K for 4.5 ps, cooled it to 1400 K in 9 ps and then to 100 K, and relaxed it. r²SCAN in our DFT code at 500 eV (PAW, Γ point, dipole correction) then relaxed it for up to 12 steps, towards 0.12 eV/Å. Atoms tagged 0 stayed where the potentials put them, and those tagged 2 moved as one body. The undoped stacks' and crystalline oxides' values were calculated beforehand in our DFT code, with the same PAW files. A threshold shift is the vacuum step of a blank, which is the same stack with a layer of HfO₂, less this stack's. The learned potential is poor for open 4f shells, so it melted La in place of Pm, and only the DFT relaxation tells the two apart. There Pm is trivalent, with its 4f electrons held in the core, so their levels are left out of the gap.", "check_against_measurements": "This method missed its check: for six elements, differences between mean shifts were 0.32 V off, where 0.25 was allowed and predicting no change gives 0.44. That supports a large change's direction, and not its size. The other quantities are unchecked. No measured shift was compared for Pm.", "limits": "There is no silicon channel, gate metal or fixed charge, and the layer was put at the interface by hand. The potentials have no explicit long-range electrostatics. PET-MAD's energies favour large dipoles more than r²SCAN's do, so it probably exaggerates differences between layers. The slab's free faces can set its gap. The melt's height is fixed by an assumed volume for each oxide, which the added thickness mostly repeats.", "note": "This is one small glass. Its step scatters from glass to glass by 0.6 to 1.2 V, depending on the layer, so only the mean of many is a prediction. A state's shares are as our DFT code divides it among the atoms, and another division would give other shares.", "caution": "Some of these results are doubtful; see the notes after them.", "zero_of_the_shifts": "The blank only adds HfO₂ to HfO₂, which should shift nothing, yet its vacuum step lies 0.26 ± 0.05 V from that of the stack with no layer, for an unknown cause. So the zero of these shifts is unsure by about that much, and those from the blank were mostly more negative than the measured ones.", "threshold_shift_of_all_cells_V": {"mean": -0.675, "standard_error": 0.064, "cells": 128, "mean_from_the_stack_with_no_layer": -0.411}, "r2SCAN": {"vacuum_step_hafnia_less_silica_eV": -0.788, "slab_gap_eV": 3.774, "highest_filled_state_shares": {"O": 0.94, "Si": 0.0, "Hf": 0.05, "Pm": 0.01, "La": 0.01}, "lowest_empty_state_shares": {"O": 0.39, "Si": 0.0, "Hf": 0.61, "Pm": 0.0, "La": 0.0}, "threshold_shift_V": -0.502, "largest_force_left_eV_per_angstrom": 0.709, "dopants": {"La": {"effective_coordination_number": 5.27, "oxygen_bond_angstrom": 2.396, "share_of_its_oxygens_on_Si": 0.65, "share_of_its_oxygens_on_Hf": 0.35}, "Pm": {"effective_coordination_number": 5.67, "oxygen_bond_angstrom": 2.401, "share_of_its_oxygens_on_Si": 0.45, "share_of_its_oxygens_on_Hf": 0.55}}, "Si_O_Si_bridges": 41, "oxygens_on_one_Si": 14, "O_O_bonds": 0}, "structure_from_the_learned_potentials": {"cell_angstrom": [10.5, 10.5, 29.0], "elements": "O Si O Si O O O Si Si Si Si O O O O O O O Si O O O O O O O O Si Si O O O Si Si Si Si O O O O O Si O Si Si O O Si O O O Si Si Si O O Si O O O O O O O O O O Si Si O O Si O O O Hf Hf O O O O Hf Hf O O Hf O O O Hf Hf O Hf O O O O O O Hf Hf Hf O Hf Hf O O O O O O O O O Hf Hf Hf O O O O Hf Hf O O O Hf O O Hf O Hf Hf O Hf O O O O Hf O O O O O O O Pm O O O La O O O La Pm O O La Pm Pm La O", "tags": "00011100100010000111001100100010110000110000111000011111110011111011111012211122112222122111112111222211121111111112222122222211112121212212222211111111111111111111", "positions_angstrom": [[5.39, 8.342, 5.673], [2.246, 3.444, 5.757], [2.34, 6.485, 7.741], [2.298, 5.225, 12.01], [8.997, 5.277, 10.403], [0.476, 7.657, 20.245], [1.194, 2.421, 5.04], [0.856, 8.887, 6.256], [7.755, 4.364, 9.949], [4.861, 2.137, 6.372], [2.404, 6.354, 6.112], [0.125, 1.775, 7.365], [9.535, 9.142, 10.471], [1.341, 10.381, 5.818], [5.27, 7.155, 7.989], [6.27, 3.005, 6.384], [5.158, 4.375, 8.232], [3.863, 3.217, 10.244], [2.646, 2.406, 10.941], [5.988, 7.008, 12.744], [3.773, 2.955, 5.465], [7.704, 4.504, 8.267], [10.169, 5.096, 13.825], [7.517, 2.372, 14.293], [3.962, 6.274, 5.743], [1.108, 8.76, 7.853], [2.449, 8.032, 9.961], [6.443, 4.4, 7.236], [5.823, 9.786, 6.287], [7.312, 9.922, 5.698], [7.782, 5.152, 13.134], [1.628, 7.661, 5.517], [6.347, 5.482, 12.382], [7.051, 1.685, 10.663], [0.986, 2.712, 8.345], [5.941, 8.342, 8.844], [6.418, 5.698, 6.244], [5.719, 9.681, 7.916], [2.211, 3.561, 12.03], [0.4, 9.219, 12.743], [4.353, 1.982, 7.923], [0.433, 1.247, 5.861], [5.031, 0.62, 5.813], [8.786, 10.09, 6.251], [9.457, 8.895, 12.164], [5.085, 8.275, 10.257], [3.505, 6.029, 11.183], [1.553, 7.498, 8.755], [9.752, 8.802, 5.988], [9.444, 0.815, 5.399], [1.853, 4.984, 5.422], [8.003, 2.586, 15.82], [10.497, 5.298, 9.854], [3.675, 7.65, 10.969], [3.124, 1.175, 11.817], [0.595, 1.434, 13.974], [8.937, 6.178, 13.742], [6.247, 2.438, 9.49], [0.121, 3.906, 8.992], [8.699, 10.322, 7.866], [7.51, 8.307, 9.169], [6.516, 5.01, 10.79], [6.207, 1.37, 11.966], [0.199, 6.674, 9.053], [1.618, 2.024, 9.704], [2.088, 3.343, 7.356], [0.952, 5.454, 11.128], [8.457, 9.641, 9.36], [4.832, 3.025, 9.024], [8.202, 2.902, 10.75], [7.589, 0.281, 10.111], [5.295, 6.881, 6.387], [5.928, 5.522, 18.025], [7.813, 0.598, 23.956], [7.484, 9.348, 22.143], [4.862, 2.245, 19.882], [10.132, 9.508, 19.78], [0.504, 6.28, 18.071], [10.253, 0.602, 23.906], [4.956, 9.354, 21.947], [8.736, 6.615, 15.321], [4.56, 10.232, 16.259], [1.122, 4.097, 22.432], [2.562, 4.096, 23.958], [5.003, 7.602, 23.905], [8.958, 5.848, 23.532], [6.154, 4.159, 20.374], [7.812, 4.097, 23.96], [2.235, 2.347, 22.144], [2.346, 0.518, 18.584], [7.49, 0.522, 18.503], [0.881, 9.46, 18.169], [10.312, 2.589, 19.699], [9.029, 0.935, 19.689], [2.562, 0.596, 23.958], [8.353, 6.198, 18.907], [9.106, 7.341, 12.623], [3.214, 6.743, 19.361], [7.485, 2.349, 22.145], [3.707, 5.847, 23.533], [3.708, 9.346, 23.532], [6.372, 4.099, 22.433], [3.992, 1.615, 17.992], [10.133, 5.683, 19.804], [2.025, 7.616, 18.068], [2.234, 9.348, 22.144], [0.975, 0.589, 20.264], [5.331, 8.345, 15.822], [2.389, 6.916, 16.3], [9.636, 3.913, 18.14], [3.64, 0.571, 20.207], [2.539, 0.093, 16.189], [9.583, 3.023, 15.571], [5.46, 1.6, 16.007], [4.905, 9.407, 19.791], [1.121, 0.598, 22.432], [8.958, 2.348, 23.534], [10.253, 4.103, 23.902], [10.207, 2.355, 21.948], [7.167, 3.731, 16.633], [7.813, 7.597, 23.957], [1.122, 7.598, 22.43], [8.958, 9.347, 23.532], [2.562, 7.596, 23.956], [10.206, 9.357, 21.946], [10.206, 5.856, 21.947], [4.833, 5.729, 19.747], [5.838, 7.614, 20.128], [3.492, 9.239, 18.308], [5.04, 3.281, 17.104], [2.235, 5.846, 22.143], [7.638, 4.3, 18.773], [6.372, 7.598, 22.432], [6.218, 0.471, 20.266], [6.371, 0.597, 22.431], [8.544, 9.189, 18.54], [7.485, 5.847, 22.146], [10.253, 7.603, 23.903], [0.954, 1.902, 18.014], [3.707, 2.347, 23.534], [4.957, 2.353, 21.949], [5.002, 4.102, 23.905], [5.003, 0.599, 23.904], [4.956, 5.856, 21.948], [5.223, 4.582, 13.097], [0.98, 4.15, 20.3], [5.978, 9.743, 17.984], [4.123, 6.335, 14.717], [6.501, 2.392, 18.628], [8.225, 1.189, 16.707], [3.625, 8.46, 12.348], [2.254, 10.199, 13.351], [4.07, 3.894, 18.978], [8.251, 9.791, 12.745], [8.84, 3.981, 20.369], [9.591, 2.944, 13.116], [6.025, 9.346, 12.671], [4.161, 4.122, 15.629], [4.583, 10.456, 14.212], [0.193, 0.842, 16.07], [0.234, 5.119, 16.145], [7.167, 7.555, 17.295], [5.08, 2.395, 13.768], [2.322, 5.741, 13.508]]}, "structure_after_r2SCAN": {"cell_angstrom": [10.5, 10.5, 29.0], "elements": "O Si O Si O O O Si Si Si Si O O O O O O O Si O O O O O O O O Si Si O O O Si Si Si Si O O O O O Si O Si Si O O Si O O O Si Si Si O O Si O O O O O O O O O O Si Si O O Si O O O Hf Hf O O O O Hf Hf O O Hf O O O Hf Hf O Hf O O O O O O Hf Hf Hf O Hf Hf O O O O O O O O O Hf Hf Hf O O O O Hf Hf O O O Hf O O Hf O Hf Hf O Hf O O O O Hf O O O O O O O Pm O O O La O O O La Pm O O La Pm Pm La O", "tags": "00011100100010000111001100100010110000110000111000011111110011111011111012211122112222122111112111222211121111111112222122222211112121212212222211111111111111111111", "positions_angstrom": [[5.39, 8.342, 5.673], [2.246, 3.444, 5.757], [2.34, 6.485, 7.741], [2.294, 5.181, 11.951], [8.965, 5.219, 10.391], [0.547, 7.784, 19.502], [1.194, 2.421, 5.04], [0.856, 8.887, 6.256], [7.734, 4.282, 9.932], [4.861, 2.137, 6.372], [2.404, 6.354, 6.112], [0.125, 1.775, 7.365], [9.606, 9.226, 10.444], [1.341, 10.381, 5.818], [5.27, 7.155, 7.989], [6.27, 3.005, 6.384], [5.158, 4.375, 8.232], [3.826, 3.282, 10.16], [2.656, 2.405, 10.838], [6.008, 7.044, 12.516], [3.773, 2.955, 5.465], [7.704, 4.504, 8.267], [10.148, 5.502, 14.098], [7.584, 2.546, 13.742], [3.962, 6.274, 5.743], [1.108, 8.76, 7.853], [2.448, 8.031, 9.97], [6.443, 4.4, 7.236], [5.823, 9.786, 6.287], [7.312, 9.922, 5.698], [7.881, 5.281, 13.051], [1.628, 7.661, 5.517], [6.432, 5.514, 12.336], [7.065, 1.626, 10.617], [0.986, 2.712, 8.345], [5.941, 8.342, 8.844], [6.418, 5.698, 6.244], [5.719, 9.681, 7.916], [2.314, 3.527, 11.989], [0.23, 9.327, 12.964], [4.353, 1.982, 7.923], [0.433, 1.247, 5.861], [5.031, 0.62, 5.813], [8.786, 10.09, 6.251], [9.414, 8.963, 12.126], [5.06, 8.28, 10.235], [3.47, 5.977, 11.1], [1.553, 7.498, 8.755], [9.752, 8.802, 5.988], [9.444, 0.815, 5.399], [1.853, 4.984, 5.422], [8.03, 2.754, 15.271], [10.458, 5.287, 9.846], [3.7, 7.607, 10.944], [3.226, 1.15, 11.573], [0.609, 1.607, 13.424], [8.883, 6.445, 13.696], [6.273, 2.498, 9.493], [0.121, 3.906, 8.992], [8.699, 10.322, 7.866], [7.518, 8.296, 9.167], [6.506, 4.916, 10.791], [6.136, 1.165, 11.806], [0.208, 6.675, 9.094], [1.59, 1.995, 9.675], [2.088, 3.343, 7.356], [0.862, 5.315, 11.177], [8.487, 9.623, 9.34], [4.847, 3.027, 9.005], [8.225, 2.836, 10.718], [7.619, 0.298, 9.981], [5.295, 6.881, 6.387], [5.868, 5.665, 17.374], [7.863, 0.716, 23.293], [7.535, 9.466, 21.479], [4.819, 2.321, 19.261], [10.097, 9.655, 19.136], [0.828, 6.145, 17.48], [10.304, 0.721, 23.242], [5.006, 9.472, 21.283], [8.209, 7.252, 14.926], [4.496, 10.446, 15.784], [1.172, 4.216, 21.768], [2.612, 4.215, 23.295], [5.053, 7.721, 23.241], [9.008, 5.966, 22.868], [6.232, 4.378, 19.717], [7.863, 4.216, 23.297], [2.285, 2.466, 21.48], [2.282, 0.694, 17.924], [7.441, 0.67, 17.945], [0.832, 9.586, 17.52], [10.294, 2.719, 19.048], [9.023, 1.056, 19.078], [2.613, 0.715, 23.294], [8.414, 6.337, 18.249], [9.165, 7.368, 12.379], [3.457, 7.347, 18.935], [7.535, 2.467, 21.481], [3.757, 5.965, 22.869], [3.758, 9.464, 22.868], [6.422, 4.218, 21.77], [3.884, 1.871, 17.407], [10.175, 5.754, 19.114], [2.008, 7.803, 17.598], [2.285, 9.466, 21.48], [0.977, 0.709, 19.6], [5.358, 8.604, 15.104], [2.569, 7.12, 15.87], [9.698, 4.069, 17.564], [3.622, 0.648, 19.55], [2.457, 0.275, 15.58], [9.646, 3.077, 15.119], [5.328, 1.874, 15.473], [4.819, 9.418, 19.149], [1.171, 0.716, 21.769], [9.009, 2.467, 22.87], [10.304, 4.221, 23.238], [10.258, 2.473, 21.284], [7.158, 3.889, 16.057], [7.863, 7.716, 23.294], [1.172, 7.716, 21.766], [9.008, 9.466, 22.869], [2.612, 7.715, 23.292], [10.256, 9.475, 21.283], [10.256, 5.975, 21.283], [4.872, 5.894, 19.158], [6.013, 7.746, 19.473], [3.462, 9.479, 17.566], [4.955, 3.565, 16.584], [2.285, 5.965, 21.48], [7.675, 4.467, 18.116], [6.422, 7.716, 21.768], [6.171, 0.554, 19.638], [6.422, 0.716, 21.768], [8.507, 9.343, 17.933], [7.535, 5.965, 21.482], [10.304, 7.721, 23.239], [0.896, 2.047, 17.321], [3.758, 2.465, 22.87], [5.007, 2.472, 21.286], [5.053, 4.22, 23.241], [5.053, 0.718, 23.24], [5.006, 5.975, 21.285], [5.284, 4.74, 13.168], [1.028, 4.223, 19.66], [5.925, 9.871, 17.389], [4.164, 6.577, 14.332], [6.437, 2.53, 18.038], [8.126, 1.334, 16.146], [3.607, 8.275, 12.403], [2.236, 10.218, 13.074], [4.024, 4.103, 18.498], [8.144, 9.79, 12.624], [8.855, 4.107, 19.741], [9.705, 3.34, 12.806], [6.012, 9.276, 12.842], [3.647, 4.396, 15.45], [4.472, 10.665, 13.791], [0.016, 0.842, 15.409], [1.146, 4.862, 15.708], [7.116, 7.764, 16.871], [4.968, 2.445, 13.278], [2.253, 5.663, 13.448]]}, "notes_on_the_results": {"known_limit": "Where our DFT code holds a lanthanide's 4f shell in the core, it uses pslibrary's PAW files with an added f projector. That projector was set by agreement with VASP, so a repeat in VASP isn't wholly independent. "}, "run_times": ["melt and quench of 2 cells with the learned potential PET-MAD, 64 runs (164 atoms): 2,078 to 4,706 s each on 4 vCPUs (AMD EPYC, Intel Xeon).", "r²SCAN relaxation in our DFT code, 128 runs (164 atoms): 149 to 1,070 s each on 16 vCPUs (AMD EPYC, Intel Xeon).", "HSE06 single point in our DFT code, 4 runs (164 atoms): 526 to 915 s each on 16 vCPUs (AMD EPYC, Intel Xeon)."]}